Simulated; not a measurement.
{"formula": "K2AcPuSe4", "space_group": "P2/m", "property": "band gap", "method": {"name": "HSE06, without phonons or spin–orbit coupling", "program": "dft", "known_error": "We have no test on such magnets, and in our tests on four magnetic dioxides of actinides HSE06 missed the measured gap by 0.3 eV on average."}, "notes": ["The least direct gap is taken within one spin.", "Spin–orbit coupling, which is left out, splits a partly filled f shell, and may change this gap markedly.", "Coordinates of k are in the reciprocal axes of the conventional cell.", "The remaining notes are on the crystal's structure and ground state.", "A partly filled 5f shell has several states in r²SCAN, and a calculation can end in one that is up to 0.1 eV per atom above the lowest, with another gap and another ranking of the magnetic orders.", "r²SCAN puts the filled 5f levels of plutonium too high and the empty ones too low, so the real gap may be much wider than r²SCAN's.", "r²SCAN+rVV10 can choose the wrong magnetic order, or give one to a crystal that really has none."], "caution": "The crystal's structure or ground state is in some doubt; see the notes after the results.", "structure": {"cell": {"a": 7.646, "b": 4.444, "c": 7.967, "beta": 108.78}, "sites": [["K", "1a", 0, 0, 0], ["K", "1e", 0.5, 0.5, 0], ["Ac", "1f", 0, 0.5, 0.5], ["Pu", "1g", 0.5, 0, 0.5], ["Se", "2m", 0.2526, 0, 0.7199], ["Se", "2n", 0.2754, 0.5, 0.2878]], "relaxed_in": "r²SCAN+rVV10", "starting_structure": "a calculated one from the Alexandria database"}, "values": {"band_gap_eV": 2.29, "gap_type": "indirect", "valence_top_at": "Γ", "conduction_bottom_at": "zone-boundary point k = (0.5, 0.5, −0.5)", "least_direct_gap_eV": 2.35, "least_direct_gap_at": "Γ", "band_gap_with_spin_orbit_eV": null}, "ground_state": {"method": "r²SCAN+rVV10", "program": "dft", "energy_above_hull_meV_per_atom": 12, "band_gap_eV": 0.75, "band_gap_with_spin_orbit_eV": 0.61, "magnetic_order": "ferromagnetic", "kind_of_order_is_decided_in_this_method": false}, "notes_on_the_results": {"notes": ["Both edges belong to the majority spin.", "HSE06 with spin–orbit coupling isn't set up here for magnets. The change that the coupling makes in r²SCAN+rVV10 would leave a gap of 2.15 eV, but what it does to this partly filled shell there needn't hold in HSE06.", "The remaining notes are on the crystal's structure and ground state.", "The ground state's moments on plutonium are the spins alone, without the orbital moments that spin–orbit coupling brings. The real moments on plutonium, and their order, may be quite different, or they may vanish.", "The magnetic order is undecided, since the lowest states are too close to rank with confidence."]}, "run_times": {"this_property": ["HSE06 single point with band energies, 2 runs (8 atoms, 45 k-points, bands at 9 k-points, spin-polarised): 6.2 to 33 min each on 32 vCPUs (Intel Xeon).", "PBEsol+U single point, 2 runs (8 atoms, 12 k-points, spin-polarised): 24 to 45 s each on 4 vCPUs (Intel Xeon).", "PBEsol+U search for the lowest filling of the orbitals (8 atoms, 12 k-points, spin-polarised, light settings): 4.0 min on 4 vCPUs (Intel Xeon).", "Together these used 21 vCPU-hours."]}}